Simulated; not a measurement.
{"formula": "GaVO4", "space_group": "C2/m", "property": "Seebeck coefficient against doping and temperature", "of": {"carriers": "holes"}, "method": {"name": "Boltzmann equation at a constant relaxation time, on HSE06's bands with spin–orbit coupling, as our own script fitted them to its levels and r²SCAN's", "program": "The DFT code and BoltzTraP2 26.3.1", "known_error": "In our only tests with gaps over 1 eV in r²SCAN, on three oxides and TiCoSb, whose gaps reach 2.2 eV, it fell short of all 14 measured coefficients, typically by a third."}, "notes": ["BoltzTraP2 interpolated the bands from 346 k-points that symmetry leaves distinct, and misses further points near the edges by about 1 meV.", "Each mass is that of one parabolic band with as many holes and the same conductivity or Seebeck coefficient.", "While one sign of carrier conducts, the coefficient depends on how the relaxation time changes with energy, and not on its length. The second set of values has scattering in proportion to the density of states, which in doped crystals missed measurements by more, nearly always falling short, and sometimes had the wrong sign.", "Doping only moves the Fermi level in the static crystal's bands, which is crude at 10²¹ per cm³. Phonon drag and polarons are left out, and whether the crystal can be so doped or so heated isn't calculated.", "The remaining notes are on the crystal's structure and ground state.", "In our tests on thirteen oxides of pentavalent V, the gap in r²SCAN was from 13% narrower than the measured one to 30% wider, and more often wider."], "caution": "Some of these results are doubtful; see the notes after them.", "values": {"net_doping_per_cm3": [1e+18, 1e+19, 1e+20, 1e+21], "seebeck_coefficient_microvolt_per_K": {"300 K": [716, 518, 323, 146], "600 K": [796, 598, 400, 206], "900 K": [838, 640, 442, 245]}, "seebeck_coefficient_with_scattering_by_density_of_states_microvolt_per_K": {"300 K": [653, 456, 265, 121], "600 K": [757, 559, 362, 174], "900 K": [800, 602, 404, 209]}, "seebeck_coefficient_by_axis_microvolt_per_K": {"best conducting": {"300 K": [724, 526, 330, 149], "600 K": [796, 598, 400, 204], "900 K": [834, 636, 437, 240]}, "second": {"300 K": [685, 487, 292, 130], "600 K": [792, 594, 397, 212], "900 K": [848, 650, 452, 260]}, "third": {"300 K": [677, 479, 284, 124], "600 K": [808, 610, 413, 231], "900 K": [876, 679, 481, 290]}}, "conductivity_over_relaxation_time_1e18_per_ohm_m_s": {"300 K": [0.01, 0.1, 1.0, 9.2], "600 K": [0.0089, 0.089, 0.88, 8.5], "900 K": [0.0079, 0.079, 0.78, 7.6]}, "conductivity_over_relaxation_time_by_axis_1e18_per_ohm_m_s": {"best conducting": {"300 K": [0.025, 0.25, 2.5, 23], "600 K": [0.022, 0.22, 2.2, 21], "900 K": [0.019, 0.19, 1.9, 19]}, "second": {"300 K": [0.0043, 0.043, 0.41, 3.1], "600 K": [0.0032, 0.032, 0.32, 3.0], "900 K": [0.0029, 0.029, 0.29, 2.8]}, "third": {"300 K": [0.0017, 0.017, 0.16, 1.1], "600 K": [0.0013, 0.013, 0.13, 1.2], "900 K": [0.0013, 0.013, 0.13, 1.3]}}, "fermi_level_below_the_valence_band_top_eV": {"300 K": [-0.15, -0.09, -0.03, 0.05], "600 K": [-0.36, -0.24, -0.12, 0.01], "900 K": [-0.59, -0.41, -0.23, -0.04]}, "conductivity_mass_in_electron_masses": {"300 K": [2.7, 2.7, 2.8, 3.1], "600 K": [3.2, 3.2, 3.2, 3.3], "900 K": [3.6, 3.6, 3.6, 3.7]}, "seebeck_mass_in_electron_masses": {"300 K": [5.6, 5.6, 5.7, 5.8], "600 K": [5.2, 5.2, 5.2, 5.1], "900 K": [4.8, 4.8, 4.8, 4.7]}, "highest_power_factor_over_relaxation_time_1e10_W_per_m_K2_s": {"300 K": 19, "600 K": 36, "900 K": 46}, "doping_at_that_power_factor_per_cm3": {"300 K": 9e+20, "600 K": 1e+21, "900 K": 1e+21}, "seebeck_coefficient_at_that_power_factor_microvolt_per_K": {"300 K": 151, "600 K": 206, "900 K": 245}, "gap_of_these_bands_eV": 3.71}, "structure": {"cell": {"a": 12.028, "b": 3.615, "c": 6.548, "beta": 107.58}, "sites": [["Ga", "4i", 0.1991, 0, 0.3076], ["V", "4i", 0.0996, 0, 0.7348], ["O", "4i", 0.0488, 0, 0.3491], ["O", "4i", 0.1366, 0, 0.9978], ["O", "4i", 0.2557, 0, 0.6515], ["O", "4i", 0.3712, 0, 0.3046]], "relaxed_in": "r²SCAN", "starting_structure": "a calculated one from the Alexandria database"}, "ground_state": {"method": "r²SCAN", "program": "dft", "energy_above_hull_meV_per_atom": 24, "magnetic_order": "none"}, "notes_on_the_results": {"notes": ["The bands are r²SCAN's, corrected by a fit to HSE06's own levels at 44 k-points. Near the edges the fit misses a point that is left out of it by about 4 meV, on average.", "The bands have a gap of 3.71 eV, against a gap of 2.57 eV in r²SCAN with spin–orbit coupling.", "Within 0.3 eV of their top, the valence bands have maxima at a point near k = (0, 0.54, 0) (2 valleys), at a point near k = (0.99, 0.44, −0.5) (2 valleys, 0.08 eV lower) and at the zone-boundary point k = (0.5, 0.5, 0) (one valley, 0.26 eV lower). Here k is in the reciprocal axes of the conventional cell. Valleys with a barrier of under 15 meV between them count as one.", "The values without an axis are for grains of all orientations side by side. In so low a symmetry the axes are the conductivity's principal ones, which are found anew at each doping and temperature. It can conduct under 5% as well along the third as it does at best, so the coefficient there is of little use.", "The highest power factor is sought among the dopings of 10¹⁷ to 10²¹ per cm³ that give the coefficient the carriers' own sign, and leave the Fermi level within 0.5 eV of the gap. At 600 and 900 K it is still rising at one of those limits.", "The remaining notes are on the crystal's structure and ground state.", "The crystal lies 24 meV per atom above another structure of this formula, one built by analogy with a form of InVO₄, in space group Cmcm."]}, "run_times": {"this_property": ["r²SCAN+SOC single point with band energies, 6 runs (12 atoms, 80 k-points): from 8 s (bands at 13 k-points) to 21 s (bands at 100 k-points) on 16 vCPUs (AMD EPYC), summing to 94 s.", "Gaussian-process model of a hybrid's correction to the bands, 3 runs: 2 to 3 s each on 4 vCPUs (Intel Xeon), summing to 7 s.", "HSE06+SOC single point with band energies, 2 runs (12 atoms, 36 k-points, light settings): 56 s (bands at 13 k-points) and 59 s (bands at 18 k-points) on 16 vCPUs (AMD EPYC).", "BoltzTraP2, band interpolation and Boltzmann transport (12 atoms, 12 bands, 346 irreducible k-points): 6 s on 4 vCPUs (Intel Xeon).", "BoltzTraP2, band interpolation and search for valleys (12 atoms, 12 bands, 346 irreducible k-points): 4 s on 4 vCPUs (Intel Xeon).", "Together these used 57 vCPU-minutes."]}}